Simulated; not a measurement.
{"formula": "Mg2MnWO6", "space_group": "P2_1/c", "property": "altermagnetism and spin splitting", "method": {"name": "r²SCAN+U (U = 1.7 eV on Mn and 3 eV on W)", "program": "dft", "known_error": "Its classing of a given order agreed with a second analysis for all 137 antiferromagnets in our tests, so it is as sure as the calculated order and structure."}, "notes": ["In the calculated order, spins are opposed in all of the Mn–Mn pairs at 5.17 Å and in none at 5.33 Å. The real crystal's pattern can be another.", "The values leave out spin–orbit coupling.", "The remaining notes are on the crystal's structure and ground state.", "In our tests on oxides of divalent Mn or Ni, the gap in r²SCAN with a U was mostly too narrow, by up to 1.8 eV.", "r²SCAN+U can choose the wrong magnetic order, or give one to a crystal that really has none."], "structure": {"cell": {"a": 5.166, "b": 5.327, "c": 9.33, "beta": 123.5}, "sites": [["Mg", "4e", 0.2251, 0.0409, 0.7254], ["Mn", "2a", 0, 0, 0], ["W", "2d", 0.5, 0, 0.5], ["O", "4e", 0.139, 0.1691, 0.4562], ["O", "4e", 0.2449, 0.7049, 0.4011], ["O", "4e", 0.4073, 0.1011, 0.2762]], "relaxed_in": "r²SCAN+U (U = 1.7 eV on Mn and 3 eV on W)", "starting_structure": "a calculated one from the Materials Project"}, "values": {"is_altermagnet": false, "largest_spin_moment_within_a_sphere_μB": 4.06, "best_other_order_less_best_altermagnet_meV_per_magnetic_atom": -2.6}, "ground_state": {"method": "r²SCAN+U", "program": "dft", "energy_above_hull_meV_per_atom": 70, "magnetic_order": "antiferromagnetic"}, "notes_on_the_results": {"notes": ["It isn't an altermagnet, since a translation takes one spin's atoms to the other's, which makes the two spins' bands the same at every k-point. Of the orders that were searched, the best altermagnet lies 2.6 meV per Mn higher. That compares the best order of each sort on the structure and k-points of the search's rougher runs, and so leaves out what each gains by relaxing.", "The remaining notes are on the crystal's structure and ground state.", "Another structure of this formula, one from the Materials Project in space group R3, lies 53 meV per atom below the crystal."]}}